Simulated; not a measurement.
{"formula": "MgSiO3", "space_group": "P2_1/c", "property": "point defect", "of": {"defect": "Ni on Mg's site", "site": ["Mg", "4e", 0.2489, 0.6536, 0.4652]}, "method": {"name": "r²SCAN supercell at one k-point, searched from several starting structures in PBEsol, relaxed in VASP, given its energies by single points in our DFT code, corrected for its size, and set against HSE06's band edges, with VASP's changes of energy in a larger supercell of 160 atoms", "program": "VASP 6.6.1 for the supercells' structures, with our DFT code for their energies, our DFT code for the band edges and the permittivity, and pydefect 0.10.1 for the correction", "known_error": "Twenty-nine levels of Ti to Cu, nearly all in tetrahedral semiconductors, were 0.2 eV from measured ones on average, but both in gaps of over 3.5 eV were 0.8 too high; formation energies were 0.5 eV off for Schottky and Frenkel pairs, nearly all in halides, and a like calculation of neutral oxygen vacancies was 0.8 eV off; those tests had no larger supercell. All those tests but the oxygen vacancies' had VASP's energies for the supercells, and not our DFT code's. The cells weren't relaxed again in our DFT code, which would usually change the energies only slightly. A capture's relaxation and emission peak are more sensitive to that."}, "notes": ["The remaining notes are on the crystal's structure and ground state.", "The gap in r²SCAN is typically 20 to 30% too narrow, by our tests."], "caution": "Some of these results are doubtful; see the notes after them.", "values": {"host_band_gap_eV": 6.72, "stable_charges": [2, 1, 0, -2], "further_charges_may_be_stable": true, "transition_levels": [{"charges": "+2/+1", "above_valence_band_eV": 0.35, "below_conduction_band_eV": 6.37}, {"charges": "+1/0", "above_valence_band_eV": 1.32, "below_conduction_band_eV": 5.41}, {"charges": "0/-2", "above_valence_band_eV": 6.36, "below_conduction_band_eV": 0.36}], "formation_energy_with_fermi_level_at_valence_band_top_eV": {"+2": -1.53, "+1": -1.18, "0": 0.13, "-1": 6.53, "-2": 12.86}, "formation_energy_with_fermi_level_in_mid_gap_eV": 0.13, "growth_for_these_energies": {"favours_the_defect": "most", "chemical_potentials_from_elements_at_0_K_eV": {"Ni": -1.29, "Mg": -5.18}, "in_equilibrium_with": ["solid SiO₂ from the Materials Project", "solid MgNiSiO₄ from OQMD"]}, "unpaired_electrons": {"+2": 0, "+1": 1, "0": 2, "-2": 0}, "capture_of_a_carrier": {"charge_before": 1, "captures": "electron", "zero_phonon_line_eV": 5.41, "relaxation_energy_eV": 1.18, "mean_phonon_energy_meV": 88, "huang_rhys_factor": null, "classical_barrier_to_nonradiative_capture_eV": null, "emission_peak_if_radiative_eV": 4.22, "emission_width_at_300_K_eV": 0.78}}, "structure": {"cell": {"a": 9.375, "b": 8.81, "c": 5.166, "beta": 103.28}, "sites": [["Mg", "4e", 0.2441, 0.0127, 0.4573], ["Mg", "4e", 0.2489, 0.6536, 0.4652], ["Si", "4e", 0.0536, 0.1629, 0.825], ["Si", "4e", 0.4567, 0.159, 0.2527], ["O", "4e", 0.1057, 0.193, 0.1543], ["O", "4e", 0.1239, 0.6604, 0.7474], ["O", "4e", 0.1344, 0.0176, 0.7447], ["O", "4e", 0.3665, 0.6604, 0.1797], ["O", "4e", 0.3769, 0.5009, 0.6979], ["O", "4e", 0.3938, 0.2185, 0.5115]], "relaxed_in": "r²SCAN", "starting_structure": "a measured one from the Crystallography Open Database"}, "ground_state": {"method": "r²SCAN", "program": "our DFT code", "energy_above_hull_meV_per_atom": 0, "magnetic_order": "none"}, "notes_on_the_results": {"notes": ["Charges from +2 to −2 were calculated, in a supercell of 80 atoms whose images lie 9.6 Å apart. There, at one mean-value k-point, away from Γ, VASP relaxed 122 defect structures with PBEsol, and then, with r²SCAN, the best at each charge that the defect held. A relaxation stops, often at its first step in the second functional, once it is predicted to gain under 4 meV more in the first or 8 meV in the second, and that gain is counted. One that runs out of steps may have up to 50 meV left. The size correction (after Kumagai and Oba) uses a static permittivity of 6.0 to 7.5 by axis. Each of two sites of Mg had its own search through the charges. The numbers here are for the site Mg2, on which the defect costs least in r²SCAN, to within 0.1 eV, in mid-gap.", "Aligned by the mean electrostatic potential, HSE06's valence-band top lies 0.88 eV below r²SCAN's, and its conduction-band bottom 0.22 eV above r²SCAN's, whose gap is 5.63 eV with the supercell's settings. Unless it is said below, a deep level stays put while those edges move, so its depth changes by that edge's shift.", "The formation energies and levels are from single points in our DFT code with r²SCAN, at the same k-point, on the structures that VASP relaxed: the perfect cell's and the defect's at charges of +2, +1, 0, −1 and −2. The elements' energies are our DFT code's too, as the chemical potentials are. The structures, the spins, the orbitals that decide which states count, the changes in the larger supercell and the relaxation that follows a capture are VASP's. So are r²SCAN's own gap and band edges above, and the energy by which the perfect crystal traps a carrier, which therefore compares only roughly with the energies here. Any other structure's energy is VASP's, plus the two codes' difference at the nearest of those charges.", "With r²SCAN, VASP also relaxed the states that are stable or nearly so in a larger supercell, of 160 atoms whose images lie 12.3 Å apart, and corrected them likewise. That changed their energies by −0.04 eV at +2, −0.01 eV at +1, 0.00 eV at 0, −0.01 eV at −1 and 0.00 eV at −2. The results include those changes, while the structures, the relaxation that follows a capture and any other state's energy are the first cell's. Counting from the valence-band top, the first cell alone gave (+2/+1) at 0.32 eV; (+1/0) at 1.31 eV; (0/−2) at 6.37 eV.", "The level (0/−2) takes more than one electron at once, but there the charge −1 lies 0.03 eV higher, so near that a negative U isn't shown.", "At a charge of 0, with two unpaired electrons and 87% of the atoms' spin on one Ni, it has 6 O at 2.01 to 2.17 Å, where Mg had 6 O at 2.01 to 2.17 Å. At a charge of +1, with one unpaired electron and 77% of the atoms' spin on one Ni, it has 6 O at 1.91 to 2.18 Å, where Mg had 6 O at 2.01 to 2.17 Å. At a charge of +2, it has 6 O at 1.90 to 2.01 Å, where Mg had 6 O at 2.01 to 2.17 Å. At a charge of −2, it has 2 O at 1.80 to 1.84 Å and 1 Si at 2.18 Å, where Mg had 6 O at 2.01 to 2.17 Å (of which 4 O are now 2.44 to 3.34 Å away), and lies 1.2 Å off the site.", "At a charge of +1 the defect can capture an electron from the conduction-band bottom, which frees 5.41 eV. The atoms then move, by 1.6 amu^½ Å in mass-weighted distance, and give 1.18 eV to phonons, so the emission peaks at 4.22 eV. Of that relaxation, 0.44 eV is the correction for the cell's size, mostly for the ions' polarisation beyond it. The motion and its forces are only those within the cell. By the forces that set off that motion, the phonons' mean energy is 88 meV. That makes the band 0.76 eV wide at half its height in the cold, and 0.78 eV at 300 K. The classical barrier to capture and the Huang–Rhys factor are too sensitive to the small forces that were left on the initial structure to be given. Any error in HSE06's gap passes into these energies. Stiff modes rule the phonons' mean energy, so a Huang–Rhys factor made from it would be a lower bound. This isn't the light of a transition within Ni's own d or f shells, which wasn't calculated. The electron is taken from its band's edge, though by this method it first traps itself in this crystal, by 0.41 eV, which would lower the zero-phonon line by as much. In our tests in GaN, this method's emission peaks were 0.15 to 0.9 eV too low.", "At a charge of −2 at least one starting structure didn't settle, or rearranged the whole cell, and is left out. Where Ni has a partly filled d or f shell, its levels are less sure, since r²SCAN misplaces such a shell.", "The levels on the other site are only for information, and are from r²SCAN's energies in the first supercell, counted from HSE06's valence-band top. On Mg1 it costs 0.01 eV less in mid-gap, and has (+1/0) at 1.23 eV; (0/−1) at 5.66 eV; (−1/−2) at 6.17 eV, though that isn't settled. On Mg1 the levels aren't settled, since at a charge of −2 a run didn't finish or didn't settle. So a lower state on another site may have been missed.", "O₂ is taken as no richer than at 1000 K and 1 bar, and all else is at 0 K. With the Fermi level less than 1.18 eV above the valence-band top, or less than 0.29 eV below the conduction-band bottom, its energy is below zero, so it would form until it had pushed the Fermi level back.", "The level (+2/+1) lies inside r²SCAN's own valence band, and would leave the gap if it moved with that edge to HSE06's. By this method, the last hole at a charge of +2 and +1 is bound hardly more deeply, if at all, than one that traps itself in the perfect crystal, which gains 1.08 eV with its self-interaction avoided. So it may belong or pass to the host, and those charges may not be stable. By this method, the last electron at a charge of −2 is bound hardly more deeply, if at all, than one that traps itself in the perfect crystal, which gains 0.41 eV with its self-interaction avoided. So it may belong or pass to the host, and that charge may not be stable. An electron that might trap itself beside it wasn't sought. Only the nearest neighbours are listed, so longer bonds may be left out. An element's sites are numbered in the order in which the structure lists them. HSE06 often makes so wide a gap too narrow, by a few tenths of an eV or, in the widest, by over 2 eV, so levels may lie further from one edge or both than is given, and one just inside the true gap may be missed. The edges' error also passes into the formation energies of charged states, and of those with a shallow or localised carrier."]}, "run_times": {"this_property": ["Our DFT code, r²SCAN single point (40 atoms, 24 k-points): 24 s on 4 vCPUs (Intel Xeon 6975P-C).", "Our DFT code, HSE06 single point with band energies (40 atoms, 16 k-points, bands at 4 k-points): 3.5 min on 16 vCPUs (AMD EPYC).", "Our DFT code, r²SCAN single point with band energies (40 atoms, 54 k-points, bands at 4 k-points): 43 s on 4 vCPUs (AMD EPYC 7R13).", "Our DFT code, r²SCAN DFPT Γ-point phonons, permittivity and Born charges with their ground state (40 atoms, 24 k-points, further k-points of its own for the field's response): 2.1 min on 16 vCPUs (AMD EPYC).", "pydefect, finite-size charge corrections, 125 runs: 1 to 3 s each on 4 vCPUs, summing to 4.5 min.", "Our DFT code, r²SCAN single point, 6 runs (80 atoms, 1 k-point): from 12 s to 49 s (spin-polarised, charged cell) on 4 vCPUs (Intel Xeon), summing to 3.0 min.", "Its runs, timed or not, include those on the perfect crystal, and any on an element, but not those behind its hull of competing phases."]}}